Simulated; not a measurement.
{"formula": "Fe2ICl6", "space_group": "C2/c", "property": "magnetic ground state among collinear orders", "method": {"name": "r²SCAN+U+rVV10 (U = 2.5 eV on Fe)", "program": "dft", "known_error": "On oxides and halides with a U in our tests, it told rightly whether a magnet has a net moment or is an antiferromagnet in 158 of 184, missed measured ordered moments by 0.3 μB on average, and gave an order to 10 of 11 that really have none. Its competing phases and elements may have used any of our builds. Put on one zero, their energies agreed within 0.13 meV per atom in nine of ten, but about one magnetic run in fifty ended in another state."}, "notes": ["The moments are spins alone, and a site's is that within a sphere whose radius is about 0.4 of its atom's shortest bond.", "A label such as Cl1 counts that element's sites, in the structure's order.", "The values with spin–orbit coupling rest on a further run, with no atom moved and the spins started along c. All the others leave it out."], "caution": "Some of these results are doubtful; see the notes after them.", "structure": {"cell": {"a": 16.84, "b": 12.368, "c": 5.752, "beta": 111.93}, "sites": [["Fe", "8f", 0.1697, 0.105, 0.0755], ["I", "4e", 0, 0.5287, 0.25], ["Cl", "8f", 0.0698, 0.2091, 0.085], ["Cl", "8f", 0.1471, 0.0731, 0.6614], ["Cl", "8f", 0.2015, 0.3496, 0.7021]], "relaxed_in": "r²SCAN+U+rVV10 (U = 2.5 eV on Fe)", "starting_structure": "a calculated one from the Alexandria database"}, "values": {"magnetic_order": "antiferromagnetic", "kind_of_order_is_decided_in_this_method": true, "net_moment_μB_per_formula_unit": 0.0, "site_moments_μB": {"Fe": [3.82, -3.82], "Cl1": [0.19, -0.19], "Cl3": [0.19, -0.19]}, "with_spin_orbit": {"sizes_of_spin_moments_μB": {"Fe": 3.82, "Cl": {"from": 0.0, "to": 0.19}}}, "without_it_on_the_same_k_points": {"sizes_of_spin_moments_μB": {"Fe": 3.82, "Cl": {"from": 0.0, "to": 0.19}}}, "list_of_orders": [{"order": "the ground state's order (spins opposed in all of the Fe–Fe pairs at 3.86 Å, all at 4.80 Å and all at 5.57 Å)", "energy_meV_per_magnetic_atom": -63}, {"order": "spins opposed in all of the Fe–Fe pairs at 3.86 Å, none at 4.80 Å and none at 5.57 Å", "energy_meV_per_magnetic_atom": -62}, {"order": "spins opposed in all of the Fe–Fe pairs at 3.86 Å, none at 4.80 Å and all at 5.57 Å", "energy_meV_per_magnetic_atom": -47}, {"order": "spins opposed in all of the Fe–Fe pairs at 3.86 Å, all at 4.80 Å and none at 5.57 Å", "energy_meV_per_magnetic_atom": -46}, {"order": "parallel spins", "energy_meV_per_magnetic_atom": 0}]}, "ground_state": {"method": "r²SCAN+U+rVV10", "program": "dft", "energy_above_hull_meV_per_atom": 119}, "notes_on_the_results": {"notes": ["By their coarse meshes of k-points, the list's energies can be several meV off.", "The crystal's relaxation moved far from the starting structure.", "Spins are opposed in all of the Fe–Fe pairs at 3.88 Å and in all at 4.76 Å. The spins form (1 0 −1) layers 1.1 to 1.8 Å apart, two up and two down.", "This is the lowest state found from 16 collinear starts. The list's distances and energies, per Fe, are from rougher runs with fewer k-points, on the structure to which parallel spins first relaxed. With the two compared states relaxed and with the full k-points, this state lies 53 meV per Fe below parallel spins. The list leaves out further states, from −25 up.", "The electrons with a U may settle in several states, and this is the lowest that a search found in this cell.", "The crystal comes out as a metal with its U, which suits insulators: a U favours moments, and an order of charges or orbitals that would open a gap can be missed.", "Spin–orbit coupling takes the ground state's density of states at the Fermi level from 0.11 to 0.14 per eV per atom."]}}